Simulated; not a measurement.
{"compound": "Fe(C20H28)", "formula": "C20H28Fe", "g_per_mol": 324.3, "ligands_with_charges_guessed_from_their_bond_lengths": {"C20H28": "CC(C)(C)C([c-]1cccc1)C([c-]1cccc1)C(C)(C)C, bound by 10 C"}, "crystal": "The start is a measured structure (at 100 K, David E. Herbert et al., 2010, doi:10.1021/ja9087049; COD 4101877). As it's used here, it's in Pbca and is made of molecules, with 8 C20H28Fe in a primitive cell.", "method": "Plane-wave PAW DFT in VASP 6.6.1, at 520 eV, without spin–orbit coupling. rev-vdW-DF2 relaxed the crystal, with its cell and in its starting symmetry unless a mode at Γ proved clearly unstable, and the free molecule. r²SCAN-D4, r²SCAN+rVV10 and, in all but the dearest crystals, PBE0-D4 are single points on those structures. The compound is taken to stay this crystal and to evaporate whole: melting, other crystal forms, the loss of a ligand and decomposition weren't calculated, so a value doesn't show that it can be sublimed. Each molecule is in a cube that keeps it over 9 Å from its images, with a dipole correction. The crystal's k-mesh is 2×1×1 for its energies, in a primitive cell of 8.5×15.3×24.3 Å, and repeats over at least 10.5 Å for its relaxation. PBE0's exact exchange is cut off at 7 Å in both phases. No larger or smaller molecule was tried in the vapour. Its vibrations weren't calculated, so it has no vapour pressure, and the crystal's stability is untested.", "known_errors": ["In a check against measurements, rev-vdW-DF2 met our marks for enthalpies and temperatures, but missed our mark for changes between like compounds. They're mostly halides, carbonyls, cyclopentadienyls and β-diketonates, with no amide or alkoxide. Some vibrations, single points and gases' shapes were redone after its first scores.", "On 69 measured crystals the enthalpy's mean error was 13% in rev-vdW-DF2, 13% in r²SCAN-D4, 19% in r²SCAN+rVV10 and 11% in PBE0-D4, with biases of +8%, +3%, +17% and +3%. Part of that is the measurements', as two of one compound differ by 13% on average, in the 39 that have several. In rev-vdW-DF2 the change between 92 like pairs was off by 14 kJ/mol (81% of its mean size), with the right sign in 40 of the 53 changes of 10 kJ/mol or more.", "On 29, the kelvins at which a measured pressure is reached were off by 8%, 12%, 8% and 12%, in that order of methods, and the pressures by a mean 1.0, 1.6, 1.0 and 1.7 powers of ten. For the 16 metal-organics, hypothetical packings included, log10 of the calculated pressure over the measured one averaged +1.2, +1.9, +0.1 and +2.4, and 9 M(acac)3's entropies of sublimation were 12 to 20% too high, which r²SCAN+rVV10's high enthalpies offset.", "Hypothetical packings were off by 24% in 25 enthalpies and 15% in 6 temperatures, in rev-vdW-DF2. The worst temperature, ZrBr4's, was off by -44%.", "A second DFT program, our DFT code, repeated 44 early crystals' static energies on the same structures. It differed by a mean 1.5% in r²SCAN+rVV10, but was always lower in rev-vdW-DF2: by 4 to 7% for compounds with carbon, and by up to 18% for halides.", "In small crystals, 680 eV (six tested) or finer grids (five) moved the static energies by 0.6% at most. Another 3 Å on the least vacuum and the mesh's least repeat (eleven) moved them by up to 0.3%, or 2% in SbI3. A larger cell for the vibrations moved six crystals' entropies by up to 1.6%, and their lowest optical modes by up to 7%, but in 39 whose first cell had forces of over 0.04 eV/Å it moved the entropy by up to 6%, and in 17 of those a low mode by 10 to 58%. ", "For a random 30 early molecules of over 35 atoms, a longer search of the gas's shapes, from another seed, gained at most 0.6 kJ/mol (0.3% of the static energy). "], "spin": {"net_unpaired_electrons": "0", "about": "No other spin of the crystal's own molecule was calculated."}, "sublimation": [{"change": "Fe(C20H28), crystal → Fe(C20H28), gas", "static_energy_kJ_per_mol": {"rev-vdW-DF2": 123.9, "r²SCAN-D4": 109.2, "r²SCAN+rVV10": 130.0, "PBE0-D4": 102.7, "range": "27.3 kJ/mol, 23% of their mean size"}, "enthalpy_at_298_K_kJ_per_mol_guessed_as_2RT_less": {"rev-vdW-DF2": 119.0, "r²SCAN-D4": 104.3, "r²SCAN+rVV10": 125.0, "PBE0-D4": 97.7, "range": "27.3 kJ/mol, 24% of their mean size"}}], "parts_of_the_first_static_energy_kJ_per_mol": {"parting_the_rigid_molecules_in_rev-vdW-DF2": 125.8, "their_relaxing_in_the_gas_in_rev-vdW-DF2": -1.8, "the_D4_term_of_r²SCAN-D4": 75.0, "the_D4_term_of_PBE0-D4": 118.0}, "in_rev-vdW-DF2": {"mean_bonds_Å": {"measured": {"Fe–C": 2.034}, "relaxed_crystal": {"Fe–C": 2.025}, "gas": {"Fe–C": 2.022}}, "crystal": {"density_g_per_cm3": 1.364, "short_contacts_between_molecules_Å": {"H···H": 2.13, "C···H": 2.75, "C···C": 3.52, "Fe···C": 4.09}, "space_group": "Pbca", "hall_symbol": "-P 2ac 2ab", "cell_Å_and_degrees": [8.53, 24.252, 15.269, 90.0, 90.0, 90.0], "fractional_sites": "Fe 0.3836 0.1100 0.6375; C 0.4337 0.1222 0.3631; C 0.2433 0.1950 0.3181; C 0.4793 0.2222 0.3962; C 0.0499 0.0693 0.3749; C 0.9046 0.1572 0.4165; C 0.8904 0.0741 0.5094; C 0.2668 0.1738 0.4827; C 0.1389 0.1281 0.5098; C 0.3544 0.1761 0.3920; C 0.0010 0.1080 0.4500; C 0.4544 0.1772 0.7097; C 0.5832 0.1557 0.6599; C 0.2883 0.0406 0.6971; C 0.4005 0.0254 0.6317; C 0.3308 0.1908 0.6496; C 0.5377 0.1556 0.5696; C 0.1719 0.0742 0.6559; C 0.3526 0.0494 0.5498; C 0.3791 0.1764 0.5618; C 0.2127 0.0818 0.5645; H 0.4837 0.1277 0.2971; H 0.3499 0.0879 0.3594; H 0.5302 0.1097 0.4065; H 0.1820 0.2334 0.3361; H 0.1552 0.1640 0.3007; H 0.3125 0.2034 0.2586; H 0.4242 0.2618 0.4144; H 0.5323 0.2271 0.3308; H 0.5742 0.2141 0.4429; H 0.9450 0.0498 0.3459; H 0.1256 0.0359 0.3998; H 0.1132 0.0902 0.3219; H 0.9720 0.1867 0.3771; H 0.8549 0.1804 0.4722; H 0.8057 0.1425 0.3762; H 0.8520 0.0983 0.5668; H 0.9479 0.0366 0.5336; H 0.7855 0.0614 0.4722; H 0.2007 0.2132 0.4833; H 0.0745 0.1517 0.5606; H 0.4506 0.1831 0.7803; H 0.6948 0.1414 0.6862; H 0.2912 0.0290 0.7661; H 0.5047 0.0002 0.6423; H 0.2163 0.2069 0.6679; H 0.6098 0.1394 0.5170; H 0.0722 0.0931 0.6889; H 0.4178 0.0464 0.4888"}, "gas": {"Fe(C20H28)": {"search": "The learned potential OrbMol-v2 relaxed 16 shaken starts, with any groups turned, and no other isomer tried. DFT relaxed the shape that it has in the crystal's start, and the potential's lowest. They ended within 0.3 kJ/mol.", "ligand_atoms_at_bonding_distance": "Fe has 10 C", "dipole_D": 0.65, "structure_Å": "Fe 0.234 0.651 -1.601; C -2.569 -1.095 1.028; C -1.810 -0.434 3.305; C -2.818 1.262 1.868; C 0.414 -2.883 1.916; C 1.527 -1.109 3.366; C 2.676 -2.054 1.399; C -0.483 0.493 1.300; C 0.788 -0.462 1.009; C -1.890 0.024 1.835; C 1.292 -1.623 1.935; C 0.197 2.705 -1.738; C -1.068 2.162 -2.123; C 1.621 -0.444 -2.680; C 0.335 -1.069 -2.734; C 0.480 2.254 -0.405; C -1.553 1.362 -1.038; C 1.976 -0.301 -1.301; C -0.100 -1.320 -1.388; C -0.584 1.384 0.041; C 0.895 -0.804 -0.478; H -3.527 -1.361 1.507; H -1.955 -2.005 0.992; H -2.794 -0.800 -0.004; H -1.344 0.342 3.935; H -1.256 -1.368 3.443; H -2.830 -0.602 3.687; H -2.350 2.081 2.439; H -3.761 0.999 2.374; H -3.065 1.649 0.874; H 0.920 -3.696 2.462; H 0.257 -3.227 0.880; H -0.568 -2.741 2.381; H 0.620 -0.738 3.852; H 2.263 -0.286 3.355; H 1.941 -1.914 3.995; H 3.368 -1.197 1.342; H 2.606 -2.503 0.397; H 3.118 -2.800 2.078; H -0.134 1.161 2.112; H 1.599 0.281 1.130; H 0.829 3.356 -2.338; H -1.577 2.319 -3.071; H 2.220 -0.130 -3.532; H -0.220 -1.318 -3.636; H 1.389 2.474 0.155; H -2.479 0.797 -1.067; H 2.877 0.178 -0.920; H -1.058 -1.751 -1.112"}}}, "run_times": ["r²SCAN single point on a molecule, to choose its spin, in VASP (49 atoms): 85 s on 16 vCPUs (AMD EPYC).", "rev-vdW-DF2 relaxation of a crystal and its cell in VASP (392 atoms): 7,726 s on 32 vCPUs (AMD EPYC).", "single points on a crystal, up to r²SCAN+rVV10, in VASP (392 atoms): 2,176 s on 32 vCPUs (Intel Xeon).", "single points on a crystal, up to PBE0, in VASP (392 atoms): 11,325 s on 32 vCPUs (Intel Xeon).", "rev-vdW-DF2 single point on a molecule in its crystal's shape, in VASP (49 atoms): 125 s on 16 vCPUs (AMD EPYC).", "a search of a molecule's shapes, with the learned potential OrbMol-v2 (49 atoms): 77 s on 8 vCPUs (Intel Xeon).", "rev-vdW-DF2 relaxation of a molecule in VASP, 2 runs (49 atoms): 759 to 1,285 s each on 16 vCPUs (AMD EPYC, Intel Xeon).", "single points on a molecule, up to r²SCAN+rVV10, in VASP (49 atoms): 615 s on 16 vCPUs (Intel Xeon).", "single points on a molecule, up to PBE0, in VASP (49 atoms): 425 s on 16 vCPUs (AMD EPYC)."]}